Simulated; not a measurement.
{"formula": "La3AlO6", "space_group": "Cmc2_1", "property": "point defect", "of": {"defect": "Mg on Al's site"}, "method": {"name": "HSE06 supercell at one k-point, with the atoms held where r²SCAN left them after a search in PBEsol, and corrected for its size", "program": "VASP 6.6.1, with our DFT code for the band gap and the permittivities, and pydefect 0.10.1 for the correction", "known_error": "Only two deep acceptors' levels were checked, which were 0.06 and 0.13 eV deeper than measured."}, "notes": ["Charges from +1 to −1 were calculated, in a supercell of 80 atoms whose images lie 10.9 Å apart. There, at one mean-value k-point, away from Γ, VASP relaxed ten defect structures with PBEsol, and then, with r²SCAN, the best at each charge that the defect held. A relaxation stops, often at its first step in the second functional, once it is predicted to gain under 4 meV more in the first or 8 meV in the second, and that gain is counted. One that runs out of steps may have up to 50 meV left. The size correction (after Kumagai and Oba) uses a static permittivity of 16.1 to 18.8 by axis.", "This Mg has no valence electron left to give once the defect's charge is −1, so at +1 the further holes are on the host's atoms. Only the nearest neighbours are listed, so longer bonds may be left out.", "The remaining notes are on the crystal's structure and ground state.", "The gap in r²SCAN is typically 20 to 30% too narrow, by our tests."], "caution": "Some of these results are doubtful; see the notes after them.", "values": {"host_band_gap_eV": 5.8, "stable_charges": [1, 0, -1], "transition_levels": [{"charges": "+1/0", "above_valence_band_eV": 0.35, "below_conduction_band_eV": 5.45}, {"charges": "0/-1", "above_valence_band_eV": 0.94, "below_conduction_band_eV": 4.86}]}, "structure": {"cell": {"a": 9.367, "b": 11.782, "c": 5.637}, "sites": [["La", "4a", 0, 0.1062, 0], ["La", "8b", 0.1929, 0.3924, 0.0357], ["Al", "4a", 0, 0.307, 0.5763], ["O", "4a", 0, 0.2875, 0.2642], ["O", "4a", 0, 0.4487, 0.6876], ["O", "8b", 0.147, 0.2418, 0.726], ["O", "8b", 0.159, 0.0107, 0.2715]], "relaxed_in": "r²SCAN", "starting_structure": "a calculated one from the Materials Project"}, "ground_state": {"method": "r²SCAN", "program": "our DFT code", "energy_above_hull_meV_per_atom": 23, "magnetic_order": "none"}, "notes_on_the_results": {"notes": ["VASP then ran HSE06 on three of the defect's structures and on the perfect cell, with the atoms held. Those are the states that were stable in r²SCAN or might become so, and the hybrid hasn't tested any other charge. The valence-band top is the perfect cell's highest level, moved by r²SCAN's step from its k-point to the true top, and the gap of 5.8 eV is HSE06's by our DFT code.", "As the Fermi level rises through the gap, the defect's charge goes from +1 to 0, then −1. (+1/0) lies 0.35 eV above the valence-band top and 5.45 eV below the conduction-band bottom. (0/−1) lies 0.94 eV above the valence-band top and 4.86 eV below the conduction-band bottom.", "Counting from the valence-band top, the study from r²SCAN's energies, in the same gap, has (+1/0) at 0.05 eV; (0/−1) at 0.97 eV.", "At a charge of −1, it has 4 O at 1.97 Å, where Al had 4 O at 1.78 Å. At a charge of 0, with one unpaired electron and 91% of the atoms' spin on two O, it has 4 O at 1.93 to 2.10 Å, where Al had 4 O at 1.78 Å. At a charge of +1, it has 4 O at 1.87 to 1.98 Å, where Al had 4 O at 1.78 Å, and lies 0.3 Å off the site, and one O atom has moved 2.2 Å off its site, and two O have formed a bond of 1.50 Å.", "Much of the conduction-band bottom lies on La, whose 4f levels r²SCAN misplaces, so the defect's levels are less sure than usual.", "In the study in r²SCAN, the last hole at a charge of +1 is bound hardly more deeply, if at all, than one that traps itself in the perfect crystal, which gains at least 0.56 eV with its self-interaction avoided. So it may belong or pass to the host, and that charge may not be stable. HSE06 often makes so wide a gap too narrow, by a few tenths of an eV or, in the widest, by over 2 eV, so levels may lie further from one edge or both than is given, and one just inside the true gap may be missed."]}, "run_times": {"this_property": ["Our DFT code, r²SCAN single point (20 atoms, 32 k-points): 15 s on 4 vCPUs (AMD EPYC).", "Our DFT code, HSE06 single point (20 atoms, 16 k-points): 80 s on 16 vCPUs (AMD EPYC).", "Our DFT code, r²SCAN single point with band energies (20 atoms, 54 k-points, bands at 4 k-points): 22 s on 4 vCPUs (AMD EPYC).", "Our DFT code, r²SCAN DFPT Γ-point phonons, permittivity and Born charges with their ground state (20 atoms, 32 k-points, further k-points of its own for the field's response): 48 s on 16 vCPUs (AMD EPYC).", "pydefect, finite-size charge corrections, 11 runs: 2 to 3 s each on 4 vCPUs (AMD EPYC), summing to 28 s.", "Its runs, timed or not, include those on the perfect crystal, and the semilocal search for the defect's structures."]}}